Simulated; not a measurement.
{"material": "CuPd(110) on AlF₃(10−10) (rhombohedral trifluoride structure)", "family": "metal films on oxides and halides", "design": {"metal": "CuPd(110)", "substrate": "AlF3(10-10)"}, "interface": "CuPd(110) on AlF₃(10−10) (rhombohedral trifluoride structure)", "metal_structure": "caesium chloride", "model": "A clean film on a clean face, at 0 K. It is strained to a common cell with at least six of its atoms to a layer, and never to a smaller one or a multiple of that, even where the two lattices match, so it usually meets the face at many different sites. The work of adhesion is the work to part them, or twice the metal's surface energy if that is less. The contact angle follows from it by the Young–Dupré equation.", "method": "r²SCAN+rVV10 with PAW at 450 eV, in the DFT code. The learned potential PET-MAD searched for the face's reconstruction and the film's placing, and DFT relaxed the lowest that it found, with the ceramic's lower half held and the film's outer layers rigid. There is no dipole correction. Each material's crystal and surface energy, and an insulator's band edges, were calculated once beforehand, and aren't among this design's timed runs.", "check_against_measurements": {"summary": "The work of adhesion was compared with published wetting, mostly read at second hand (Harding 1970, Ogino 1973, Li 1992, Gladkikh 2015, and others). Nearly all is of liquid drops, whose works were divided by 0.78, the median ratio of the liquids' measured tensions to the calculated surface energies. On 46 pairs, changes were 0.73 J/m² off, against 0.84 for predicting none, but changes of substrate alone were no better than predicting none, and Fe, Co and Ni on silica came out about 1 J/m² too low. So the least change is supported only for a change of metal. A single contact angle, fitted to all pairs, does better, at 0.60. Pairs that reacted in the laboratory were left out, though some are allowed here, such as Ti on MgO. The angle was not scored, and the height and the barrier are unchecked. Three pairs that were found later, on Y₂O₃ and BaTiO₃, were missed by 0.4 to 0.6 J/m², and leave those figures nearly as they are. Only 16 of the listed crystals were compared, so the rest are unchecked, as are films of Sb, Bi and compounds.", "properties": {"work of adhesion": {"bar": "missed, with an error in a change of 0.73 J/m² where at most 0.45 was allowed, and 73% of signs right where 80% were needed", "least_change_taken_as_resolved": "0.8 J/m²"}}, "failed": {"a work of adhesion's change between two substrates": "an error in a change of 0.68 J/m², against a bar of 0.45 and 0.60 for predicting no change"}}, "warnings": ["To fit the cell, the film is strained by over 7% in one direction, far more than a thick film would hold. The work to part is that strained film's, while the metal's surface energy, which sets the contact angle and caps the work of adhesion, is the unstrained one.", "The film is perfectly ordered, and none of its elements is let gather at a face. Its contact angle is only formal."], "work_of_adhesion_J_per_m2": 0.25, "work_to_part_J_per_m2": 0.25, "work_to_part_before_sides_relax_J_per_m2": 0.27, "work_to_part_by_PET_MAD_J_per_m2": 0.17, "given_back_as_sides_relax_J_per_m2": {"film": 0.0, "ceramic": 0.02}, "contact_angle_degrees": 151, "metal_surface_energy_J_per_m2": 1.95, "ceramic_surface_energy_mean_of_both_faces_J_per_m2": 1.28, "first_layer_above_highest_ceramic_atom_angstrom": 2.51, "first_layer_to_nearest_ceramic_atom": {"Cu–F": {"least_angstrom": 2.99, "mean_angstrom": 3.45, "film_atoms": 5, "film_atoms_near_the_least": 1, "near_means_within_angstrom": 0.35}, "Cu–Al": {"least_angstrom": 4.33, "mean_angstrom": 4.5, "film_atoms": 5, "film_atoms_near_the_least": 4, "near_means_within_angstrom": 0.35}, "Pd–F": {"least_angstrom": 2.53, "mean_angstrom": 3.25, "film_atoms": 5, "film_atoms_near_the_least": 2, "near_means_within_angstrom": 0.35}, "Pd–Al": {"least_angstrom": 3.81, "mean_angstrom": 4.27, "film_atoms": 5, "film_atoms_near_the_least": 2, "near_means_within_angstrom": 0.35}}, "in_the_top_angstrom_of_a_cell_of_the_bare_face": "2 F", "area_angstrom2": 60.0, "film_principal_strains": [0.0673, -0.0966], "angle_as_laid_between_film_shortest_in_plane_bond_and_face_shortest_repeat_degrees": 0.0, "k_mesh": [5, 2, 1], "electron_barrier_with_HSE06_edges_eV": 2.72, "ceramic_HSE06_gap_on_its_mesh_eV": 10.71, "barrier_range_over_the_middle_atoms_eV": 0.55, "barrier_definition": "The bulk's HSE06 conduction edge, lined up on the electrostatic potential at the slab's middle atoms, less the slab's r²SCAN+rVV10 Fermi level. The range is the span of those atoms' line-ups. That span is between single sites of a thin, relaxed slab, and isn't the mean's error. In 173 test designs the innermost atoms alone moved the mean by at most about 0.25 eV.", "bulk_HSE06_and_r2SCAN_edges_seconds_on_16_CPUs": 45, "crystals": ["AlF₃ is indexed in R-3c, with a = 4.802 Å, c = 12.491 Å, as DFT relaxed it. It started from the Crystallography Open Database's entry 1000467, which PET-MAD relaxed first.", "CuPd is indexed in Pm-3m, with a = 2.966 Å, as DFT relaxed it. It started from the Crystallography Open Database's entry 9008813, which PET-MAD relaxed first."], "structure_relaxed_by_PET_MAD": {"cell_angstrom": [[-1.723, 4.482, 0.0], [-11.66, -4.482, 0.0], [0.0, 0.0, 29.034]], "elements": ["F", "F", "F", "Al", "Al", "F", "F", "F", "F", "F", "F", "Al", "Al", "F", "F", "F", "F", "F", "F", "Al", "Al", "F", "F", "F", "F", "F", "F", "Al", "Al", "F", "F", "F", "F", "F", "F", "Al", "Al", "F", "F", "F", "F", "F", "F", "Al", "Al", "F", "F", "F", "Pd", "Pd", "Pd", "Pd", "Pd", "Cu", "Cu", "Cu", "Cu", "Cu", "Pd", "Pd", "Pd", "Pd", "Pd", "Cu", "Cu", "Cu", "Cu", "Cu", "Pd", "Pd", "Pd", "Pd", "Pd", "Cu", "Cu", "Cu", "Cu", "Cu", "Pd", "Pd", "Pd", "Pd", "Pd", "Cu", "Cu", "Cu", "Cu", "Cu"], "positions_angstrom": [[-9.545, -3.097, 5.5], [-5.054, 2.615, 5.503], [-7.877, 0.176, 6.797], [-4.026, -1.445, 6.904], [-11.508, 0.614, 6.903], [-1.625, 1.316, 6.797], [-11.884, -1.04, 6.922], [-5.413, -0.468, 6.921], [-6.192, 1.727, 7.905], [-10.993, -3.19, 7.902], [-3.051, -0.632, 8.058], [-0.953, 2.166, 8.077], [-6.809, -0.006, 8.078], [-10.241, 0.665, 8.059], [-7.124, -1.751, 8.369], [-2.355, 3.25, 8.37], [-1.512, 0.986, 9.309], [-8.015, 0.495, 9.309], [-11.724, -1.414, 9.477], [-7.773, -2.988, 9.477], [-1.943, -0.747, 9.477], [-5.545, -0.08, 9.477], [-4.12, 2.014, 9.749], [-9.263, -2.014, 9.749], [-10.151, 0.208, 10.605], [-3.289, -0.229, 10.604], [-7.017, -2.147, 10.953], [-4.802, 0.74, 10.824], [-10.622, -1.528, 10.824], [-2.544, 3.618, 10.957], [-11.022, -3.261, 11.058], [-6.261, 1.756, 11.054], [-5.421, -0.474, 12.002], [-11.901, -1.053, 11.998], [-4.058, 1.609, 12.251], [-11.564, -4.438, 12.3], [-7.45, 2.261, 12.295], [-9.5, -1.666, 12.263], [-8.05, 0.513, 12.455], [-1.515, 0.94, 12.478], [-2.377, 3.252, 13.517], [-7.131, -1.789, 13.499], [-10.886, -3.628, 13.622], [-8.527, -0.83, 13.378], [-2.788, 1.609, 13.382], [-6.413, 2.091, 13.623], [-3.117, 0.709, 14.712], [-9.285, -0.415, 14.769], [-3.224, 0.555, 17.181], [-13.427, -1.252, 17.176], [-8.313, -0.359, 17.188], [-6.734, 2.301, 17.123], [-9.904, -3.095, 17.124], [-5.761, 0.102, 17.343], [-4.264, 2.727, 17.354], [-10.878, -0.897, 17.362], [-7.464, -2.603, 17.369], [-12.386, -3.422, 17.334], [-4.995, 1.407, 19.383], [-1.632, -0.352, 19.344], [-9.999, 0.498, 19.36], [-6.648, -1.238, 19.358], [-11.658, -2.16, 19.395], [-4.137, -0.835, 19.246], [-2.504, 1.885, 19.31], [-9.15, -1.749, 19.271], [-7.503, 1.006, 19.282], [-12.504, 0.09, 19.257], [-3.314, 0.527, 21.436], [-13.33, -1.266, 21.436], [-8.322, -0.37, 21.436], [-6.679, 2.32, 21.436], [-9.965, -3.059, 21.436], [-5.818, 0.079, 21.436], [-4.175, 2.768, 21.436], [-10.826, -0.818, 21.436], [-7.461, -2.61, 21.436], [-12.469, -3.507, 21.436], [-4.996, 1.423, 23.534], [-1.631, -0.37, 23.534], [-10.005, 0.527, 23.534], [-6.639, -1.266, 23.534], [-11.648, -2.162, 23.534], [-4.135, -0.818, 23.534], [-2.492, 1.871, 23.534], [-9.143, -1.714, 23.534], [-7.501, 0.975, 23.534], [-12.509, 0.079, 23.534]]}, "structure_relaxed_by_DFT": {"cell_angstrom": [[-1.723, 4.482, 0.0], [-11.66, -4.482, 0.0], [0.0, 0.0, 29.034]], "elements": ["F", "F", "F", "Al", "Al", "F", "F", "F", "F", "F", "F", "Al", "Al", "F", "F", "F", "F", "F", "F", "Al", "Al", "F", "F", "F", "F", "F", "F", "Al", "Al", "F", "F", "F", "F", "F", "F", "Al", "Al", "F", "F", "F", "F", "F", "F", "Al", "Al", "F", "F", "F", "Pd", "Pd", "Pd", "Pd", "Pd", "Cu", "Cu", "Cu", "Cu", "Cu", "Pd", "Pd", "Pd", "Pd", "Pd", "Cu", "Cu", "Cu", "Cu", "Cu", "Pd", "Pd", "Pd", "Pd", "Pd", "Cu", "Cu", "Cu", "Cu", "Cu", "Pd", "Pd", "Pd", "Pd", "Pd", "Cu", "Cu", "Cu", "Cu", "Cu"], "positions_angstrom": [[-9.545, -3.097, 5.5], [-5.054, 2.615, 5.503], [-7.877, 0.176, 6.797], [-4.026, -1.445, 6.904], [-11.508, 0.614, 6.903], [-1.625, 1.316, 6.797], [-11.884, -1.04, 6.922], [-5.413, -0.468, 6.921], [-6.192, 1.727, 7.905], [-10.993, -3.19, 7.902], [-3.051, -0.632, 8.058], [-0.953, 2.166, 8.077], [-6.809, -0.006, 8.078], [-10.241, 0.665, 8.059], [-7.124, -1.751, 8.369], [-2.355, 3.25, 8.37], [-1.512, 0.986, 9.309], [-8.015, 0.495, 9.309], [-11.724, -1.414, 9.477], [-7.773, -2.988, 9.477], [-1.943, -0.747, 9.477], [-5.545, -0.08, 9.477], [-4.12, 2.014, 9.749], [-9.263, -2.014, 9.749], [-10.156, 0.205, 10.577], [-3.296, -0.232, 10.577], [-7.005, -2.164, 10.926], [-4.804, 0.743, 10.843], [-10.623, -1.53, 10.844], [-2.547, 3.639, 10.929], [-11.039, -3.257, 11.043], [-6.271, 1.745, 11.04], [-5.422, -0.487, 11.98], [-11.91, -1.038, 11.977], [-4.029, 1.604, 12.231], [-11.582, -4.432, 12.309], [-7.458, 2.252, 12.306], [-9.48, -1.641, 12.242], [-8.057, 0.509, 12.468], [-1.53, 0.946, 12.483], [-2.381, 3.242, 13.476], [-7.141, -1.769, 13.464], [-10.882, -3.593, 13.578], [-8.549, -0.819, 13.422], [-2.8, 1.594, 13.425], [-6.382, 2.081, 13.58], [-3.188, 0.597, 14.65], [-9.419, -0.358, 14.718], [-3.215, 0.673, 17.18], [-13.422, -1.306, 17.169], [-8.272, -0.305, 17.182], [-6.761, 2.166, 17.134], [-9.938, -3.071, 17.153], [-5.687, 0.008, 17.266], [-4.315, 2.821, 17.288], [-10.862, -0.854, 17.294], [-7.514, -2.58, 17.312], [-12.382, -3.478, 17.273], [-5.002, 1.405, 19.318], [-1.645, -0.342, 19.306], [-10.024, 0.51, 19.317], [-6.631, -1.245, 19.31], [-11.643, -2.163, 19.33], [-4.134, -0.834, 19.196], [-2.501, 1.902, 19.317], [-9.132, -1.717, 19.248], [-7.518, 0.986, 19.301], [-12.523, 0.07, 19.236], [-3.318, 0.529, 21.402], [-13.335, -1.263, 21.402], [-8.327, -0.367, 21.402], [-6.684, 2.322, 21.402], [-9.97, -3.056, 21.402], [-5.823, 0.081, 21.402], [-4.18, 2.77, 21.402], [-10.831, -0.815, 21.402], [-7.466, -2.608, 21.402], [-12.474, -3.504, 21.402], [-5.001, 1.426, 23.5], [-1.636, -0.367, 23.5], [-10.01, 0.529, 23.5], [-6.644, -1.263, 23.5], [-11.652, -2.16, 23.5], [-4.14, -0.815, 23.5], [-2.497, 1.874, 23.5], [-9.148, -1.712, 23.5], [-7.506, 0.978, 23.5], [-12.514, 0.081, 23.5]]}, "run_times": ["search of a film's placings with PET-MAD (88 atoms): 70 s on 16 vCPUs (AMD EPYC).", "r²SCAN+rVV10 relaxation of a slab, 5 runs (40 to 88 atoms): 31 to 128 s each on 16 vCPUs (AMD EPYC, Intel Xeon).", "r²SCAN+rVV10 levels of a slab (88 atoms): 45 s on 16 vCPUs (AMD EPYC)."]}